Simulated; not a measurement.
{"material": "amorphous As₂Se₃", "nominal_atomic_percent": {"As": 40.0, "Se": 60.0}, "how_its_cells_were_made": "A learned potential (a NEP) cooled 6 melts of about 100 atoms (starting temperature 1200 K) at 0.7 K/ps, under 0.3 GPa, and another, PET-MAD, annealed them. VASP, in r²SCAN+rVV10 without spin, then relaxed each glass's atoms and volume at 0 K. The melts were cooled under a load, which was chosen to bring six trial glasses near their measured densities. So fast a quench leaves more disorder than a real glass has, and the composition may really crystallise or unmix.", "cell": "Number 4 of 6. One cell's values scatter about the glass's.", "atoms_in_the_cell": {"As": 40, "Se": 60}, "structure": {"method": "A learned potential's quench, last relaxed in r²SCAN+rVV10 by our DFT code.", "cubic_cell_side_angstrom": 14.299, "positions_angstrom": {"As": [[0.01, 3.54, 5.5], [12.0, 11.84, 2.75], [8.79, 6.69, 10.18], [11.67, 3.56, 4.95], [4.52, 10.89, 4.98], [2.14, 12.13, 2.25], [10.08, 9.45, 0.85], [4.11, 8.06, 0.99], [5.04, 4.92, 11.21], [13.84, 11.91, 4.65], [4.83, 13.53, 11.43], [13.95, 9.05, 10.17], [3.32, 7.99, 9.85], [7.96, 13.92, 13.3], [2.58, 2.33, 7.84], [7.69, 7.48, 13.48], [14.04, 7.98, 4.93], [0.85, 3.73, 1.94], [13.68, 1.29, 10.65], [10.23, 3.36, 8.91], [10.59, 9.78, 11.76], [5.34, 0.35, 1.63], [11.83, 13.77, 0.05], [8.83, 2.72, 0.14], [7.64, 2.49, 11.44], [9.08, 1.29, 6.92], [6.7, 6.59, 2.99], [13.39, 10.03, 6.2], [3.31, 2.21, 13.88], [3.03, 7.08, 6.28], [11.25, 7.1, 3.51], [6.86, 13.35, 6.11], [2.43, 10.72, 13.47], [12.16, 3.65, 12.8], [1.12, 1.27, 5.08], [0.48, 12.42, 11.34], [6.5, 6.17, 6.31], [10.96, 8.96, 8.37], [4.99, 13.93, 8.9], [8.35, 1.83, 3.28]], "Se": [[0.93, 0.58, 7.35], [6.49, 3.64, 9.67], [9.89, 12.48, 13.53], [1.54, 0.18, 10.62], [1.66, 9.9, 1.6], [13.0, 9.83, 12.26], [11.49, 14.15, 2.47], [9.82, 10.75, 2.85], [12.86, 13.62, 5.78], [8.19, 3.95, 2.07], [5.56, 8.69, 2.86], [0.79, 5.4, 0.2], [0.28, 11.2, 9.27], [6.86, 12.3, 11.88], [11.23, 2.51, 0.44], [7.16, 12.99, 8.51], [9.8, 7.14, 1.58], [12.48, 5.94, 7.9], [12.55, 13.57, 11.21], [3.58, 5.58, 9.41], [3.37, 11.64, 11.17], [11.39, 1.71, 7.54], [12.12, 4.49, 9.86], [11.87, 4.8, 2.94], [1.52, 8.17, 11.48], [3.3, 2.26, 5.57], [6.94, 11.11, 5.29], [14.17, 2.42, 12.77], [8.79, 7.89, 8.06], [1.17, 4.99, 3.99], [3.63, 12.89, 5.92], [9.25, 13.65, 5.58], [9.7, 1.66, 10.52], [5.67, 1.95, 14.07], [8.56, 4.37, 12.72], [7.36, 13.39, 1.28], [3.16, 3.5, 11.86], [1.89, 8.4, 7.96], [10.29, 10.88, 9.66], [2.65, 12.97, 0.02], [6.01, 1.45, 3.67], [10.83, 5.38, 6.41], [3.23, 3.67, 1.54], [11.0, 9.85, 6.13], [10.84, 7.43, 11.21], [5.12, 8.14, 6.76], [3.53, 12.15, 8.18], [4.61, 9.71, 13.63], [13.17, 8.34, 2.69], [2.06, 8.54, 4.51], [12.88, 5.74, 13.85], [5.25, 5.24, 4.48], [8.68, 3.13, 5.28], [5.65, 6.43, 14.28], [4.51, 11.9, 2.77], [12.91, 11.61, 0.57], [8.11, 7.26, 4.88], [7.78, 9.71, 0.1], [0.97, 4.17, 7.59], [7.1, 8.09, 11.2]]}}, "density": {"method": "The volume that VASP's r²SCAN+rVV10 gave after the learned potential's quench.", "known_error": "It was about 4% under the measured density in 32 chalcogenide glasses and films.", "g_per_cm3": 4.39}, "thermal_conductivity": {"method": "Calculated by the harmonic theory of Allen and Feldman, in r²SCAN+rVV10 without spin, by our plane-wave PAW DFT code. That relaxed the cell's atoms again at its volume, to 0.003 eV/Å, and found its force constants by perturbation theory, at 300 eV and Γ. They were interpolated to 4×4×4 wavevectors, with the long-ranged forces of the Born charges. A mode's diffusivity sums its couplings to the others by the heat flux, and we gave that sum's delta function a Gaussian's standard deviation of 0.38 meV, which is four spacings of the lower half of the modes. The modes have Bose–Einstein statistics, and the structure is frozen at every temperature. Anharmonicity, the long free paths of sound waves, any electrons' heat and a film's interfaces are left out.", "known_error": "It usually reads low, and it failed its check on changes. For about 35 chalcogenide glasses and films at room temperature, it gave a median of about 0.75 of the measured value, and 0.6 to 1.15 for eight in ten. Most bulk selenides read about 0.7, as did Ge₂Sb₂Te₅, the best-measured film, while one laboratory's films and two Te-rich glasses mostly read high. It followed the changes among bulk Ge–Ga–Se glasses, but among like tellurides it did worse than assuming none. Other temperatures are unchecked, and many such glasses soften or crystallise below 600 K.", "at_300_k_w_per_m_k": 0.153, "along_x_y_and_z_at_300_k_w_per_m_k": [0.148, 0.124, 0.188], "by_temperature_w_per_m_k": {"100 K": 0.137, "150 K": 0.146, "200 K": 0.15, "250 K": 0.152, "300 K": 0.153, "400 K": 0.154, "500 K": 0.155, "600 K": 0.155}}, "dielectric_response": {"method": "Perturbation theory in r²SCAN+rVV10 by our DFT code, on one shifted k-point, with the ions' part from the harmonic modes at Γ. One soft mode can dominate that part in a cell.", "known_error": "These weren't checked against measurements, and defect levels in a quenched cell's gap can inflate them. In 99 chalcogenide cells the electronic constant was a median 6% above that of a method in VASP, and the static one 9%.", "electronic_dielectric_constant": 8.64, "static_dielectric_constant": 12.8, "mean_born_charges_e": {"As": 1.72, "Se": -1.15}}, "run_times": ["r²SCAN+rVV10 relaxation, perturbation theory with a field and Allen–Feldman sums in our DFT code (100 atoms): 956 s on 16 vCPUs (AMD EPYC)."]}